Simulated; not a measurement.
{"formula": "C4H8AgNO2S", "space_group": "P2_12_12_1", "property": "band gap", "method": {"name": "HSE06, without phonons or spin–orbit coupling, but for the values that name the coupling", "program": "dft", "known_error": "In our tests on crystals other than halides to which it gave 4 to 6 eV, HSE06 missed 14 measured band gaps by 0.4 eV on average, nearly always too narrow, and 28 edges of absorption by as much, either way."}, "notes": ["HSE06's band edges were sought on its k-mesh, at points where the ground state's bands lie at or near their edges, and where its own levels pointed to a narrower gap. So a place that symmetry doesn't fix is usually taken from those bands, and is only rough.", "Coordinates of k are in the reciprocal axes of the conventional cell."], "values": {"band_gap_eV": 4.88, "gap_type": "indirect", "valence_top_at": "Γ", "conduction_bottom_at": "near k = (0.24, 0, 0)", "least_direct_gap_eV": 4.94, "least_direct_gap_at": "Γ", "band_gap_with_spin_orbit_eV": 4.86}, "structure": {"cell": {"a": 5.01, "b": 5.61, "c": 22.752}, "sites": [["Ag", "4a", -0.0189, 0.1033, 0.3318], ["C", "4a", 0.0313, 0.9169, 0.9579], ["C", "4a", 0.0268, 0.0357, 0.6762], ["C", "4a", 0.1056, 0.3, 0.8425], ["C", "4a", 0.2036, 0.3337, 0.9056], ["O", "4a", 0.0956, 0.6791, 0.7921], ["O", "4a", 0.2389, 0.9339, 0.1552], ["N", "4a", 0.1764, 0.7712, 0.3037], ["H", "4a", 0.0405, 0.3975, 0.9332], ["H", "4a", 0.0831, 0.7673, 0.9863], ["H", "4a", 0.0488, 0.6613, 0.659], ["H", "4a", 0.038, 0.6378, 0.3027], ["H", "4a", 0.0688, 0.3501, 0.5813], ["H", "4a", 0.099, 0.5395, 0.5184], ["H", "4a", 0.134, 0.536, 0.4061], ["H", "4a", 0.2459, 0.2127, 0.7625], ["S", "4a", 0.162, 0.9307, 0.4404]], "relaxed_in": "r²SCAN+rVV10", "starting_structure": "a measured one from the Crystallography Open Database"}, "ground_state": {"method": "r²SCAN+rVV10", "program": "dft", "energy_above_hull_meV_per_atom": 172, "band_gap_eV": 3.75, "magnetic_order": "none"}, "notes_on_the_results": {"notes": ["The gap with spin–orbit coupling is HSE06's, less the 0.02 eV that the coupling takes from the gap in r²SCAN on this structure."]}, "run_times": {"this_property": ["HSE06 single point with band energies (68 atoms, 12 k-points, bands at 8 k-points): 67 s on 16 vCPUs (AMD EPYC).", "r²SCAN single point, 2 runs (68 atoms): 14 s (18 k-points) and 26 s (60 k-points) on 16 vCPUs (AMD EPYC).", "r²SCAN single point with band energies, 2 runs (68 atoms, 18 k-points): 32 s (bands at 25 k-points) and 42 s (bands at 59 k-points) on 16 vCPUs (AMD EPYC).", "r²SCAN+SOC single point with band energies (68 atoms, 18 k-points, with a search for the band edges over many further k-points): 3.1 min on 16 vCPUs (AMD EPYC).", "Together these used 99 vCPU-minutes.", "Of these, the runs added for a study of the band edges with spin–orbit coupling (methods run: r²SCAN, r²SCAN+SOC) used 81 vCPU-minutes.", "A calculation may also rest on runs that weren't added for it."]}}